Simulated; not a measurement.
{"material": "amorphous Sm₀.₆Ta₀.₄O₁.₉ on InP", "family": "amorphous insulators on silicon, germanium and other cubic channels", "design": {"channel": "InP", "host": "Sm", "guest": "Ta", "share": 0.4, "nitrogen": 0}, "what": "one periodic stack of amorphous Sm₀.₆Ta₀.₄O₁.₉ and InP(001), with two interfaces", "formula": "In48Sm28Ta18O99P40", "method": "A stack is periodic, with two abrupt interfaces on InP(001), and has no native oxide, interlayer, hydrogen or fixed charge. Both of the channel's faces end in In. The insulator has just enough extra anions to take the electrons of the faces' cut bonds. The insulator was melted and quenched between the faces by the learned potential PET-MAD, with every mass set to 25 u, under restraints that keep the channel whole, its back bonds free of anions, the anions apart and the film unpolarised. Then r²SCAN relaxed it for up to about eight steps at one k-point, with the channel's inner planes held, and lined up the two sides by the potentials at their atoms. The insulator's edges are medians over 6 cells of the glass alone, which PET-MAD quenched and r²SCAN relaxed. They are from PBE0 with 1/ε∞ of exact exchange, in one snapshot of PET-MAD's zero-point and 300 K vibrations. The channel's edges are HSE06's at r²SCAN's lattice, with the valence edge raised as spin–orbit coupling raises r²SCAN's. The code is our DFT code, but for the channel's lattice and spin–orbit shift and the glass's ε∞, which are VASP's.", "check_against_measurements": {"summary": "This method failed its check, against internal photoemission from one group on 12 channels and photoemission from seven groups on silicon. Between channels, a change in the insulator's conduction edge over the channel's valence edge was 0.68 eV off (root mean square), where 0.5 was allowed and predicting no change gives 0.70. A change of insulator was 0.69 eV off for electrons, against 0.64, and 0.87 for holes, against 0.92. Without silica, both were about twice as far off as predicting no change. Against internal photoemission, the conduction edges of insulators other than silica lay 0.5 eV too low on silicon, on average, and 0.5 eV too high on germanium. Barriers for holes were 0.7 eV too high on average, and Al₂O₃'s and HfO₂'s on silicon 0.9 to 2.3 eV too high. Nine of the alloy channels weren't compared, SiGe among them. The channel's gap, which the barrier for electrons subtracts, is unchecked, as are the density, the permittivity and the bonds.", "properties": {}}, "known_limit": "Where our DFT code holds a lanthanide's 4f shell in the core, it uses pslibrary's PAW files with an added f projector. That projector was set by agreement with VASP, so a repeat in VASP isn't wholly independent.", "caveats": ["The potential feels no long-range field, and it sets where the ions near the interface end up, and so the interface's dipole. Melting eight pairs again in r²SCAN moved their mean barriers by up to 0.7 eV, and the standard errors leave that out.", "A stack has a gap if r²SCAN gives it over 0.3 eV at its one k-point. The others are averaged in, and the mean is unsound if they are the majority.", "The learned potential treated Sm as Y. DFT has Sm with its 4f shell in the core, so the edges leave out any 4f levels.", "By our own rule, a cell is partly crystallised if its cations' strongest Bragg peak is over half a perfect crystal's. Glassy ones have 0.15 to 0.4 of it, and some lie between.", "The hybrid's gaps of these glasses can miss those of real films by about 2 eV either way. Silica's is 9.9 eV against a measured 8.9 (Afanas'ev and Stesmans, 2000)."], "this_stack": {"electron_barrier_ev": 2.157, "hole_barrier_ev": 2.345, "r2scan_gap_at_one_k_point_ev": 1.863}, "mean_of_all_stacks": {"electron_barrier_ev": 2.298, "hole_barrier_ev": 2.203, "percent_with_a_gap": 100.0}, "partly_crystallised": false, "strongest_bragg_peak_of_the_cations": 0.229, "mean_atom_of_the_channel_faces": {"bonds_to_insulator_anions": 2.438, "bonds_to_insulator_cations": 0.0, "bonds_along_the_face": 0.0, "share_with_under_four_bonds": 0.0}, "largest_force_left_ev_angstrom": 0.209, "quench_ps": 13.8, "structure_from_learned_potential": {"lattice_angstrom": [[11.81, 0.0, 0.0], [0.0, 11.81, 0.0], [0.0, 0.0, 31.993]], "sites_fractional": [["In", 0.9758, 0.017, 0.4596], ["In", 0.2294, 0.2277, 0.4585], ["In", 0.957, 0.4773, 0.4568], ["In", 0.2821, 0.7912, 0.4637], ["In", 0.5056, 0.0148, 0.456], ["In", 0.7435, 0.2343, 0.4592], ["In", 0.5404, 0.548, 0.4727], ["In", 0.7561, 0.7778, 0.4646], ["P", 0.122, 0.3802, 0.4182], ["P", 0.3688, 0.1269, 0.4116], ["P", 0.121, 0.8801, 0.4202], ["P", 0.3826, 0.6314, 0.4225], ["P", 0.621, 0.3878, 0.4213], ["P", 0.8681, 0.1308, 0.4068], ["P", 0.6285, 0.8834, 0.4136], ["P", 0.8629, 0.6342, 0.416], ["In", 0.005, 0.2556, 0.3678], ["In", 0.244, 0.9956, 0.3688], ["In", 0.0026, 0.7502, 0.3713], ["In", 0.2548, 0.5054, 0.3723], ["In", 0.5021, 0.2583, 0.3709], ["In", 0.7491, 0.9992, 0.3655], ["In", 0.5011, 0.7506, 0.3704], ["In", 0.7451, 0.5002, 0.3699], ["P", 0.125, 0.125, 0.323], ["P", 0.375, 0.375, 0.323], ["P", 0.125, 0.625, 0.323], ["P", 0.375, 0.875, 0.323], ["P", 0.625, 0.125, 0.323], ["P", 0.875, 0.375, 0.323], ["P", 0.625, 0.625, 0.323], ["P", 0.875, 0.875, 0.323], ["In", 0.0, 0.0, 0.2769], ["In", 0.25, 0.25, 0.2769], ["In", 0.0, 0.5, 0.2769], ["In", 0.25, 0.75, 0.2769], ["In", 0.5, 0.0, 0.2769], ["In", 0.75, 0.25, 0.2769], ["In", 0.5, 0.5, 0.2769], ["In", 0.75, 0.75, 0.2769], ["P", 0.125, 0.375, 0.2307], ["P", 0.375, 0.125, 0.2307], ["P", 0.125, 0.875, 0.2307], ["P", 0.375, 0.625, 0.2307], ["P", 0.625, 0.375, 0.2307], ["P", 0.875, 0.125, 0.2307], ["P", 0.625, 0.875, 0.2307], ["P", 0.875, 0.625, 0.2307], ["In", 0.0, 0.25, 0.1846], ["In", 0.25, 0.0, 0.1846], ["In", 0.0, 0.75, 0.1846], ["In", 0.25, 0.5, 0.1846], ["In", 0.5, 0.25, 0.1846], ["In", 0.75, 0.0, 0.1846], ["In", 0.5, 0.75, 0.1846], ["In", 0.75, 0.5, 0.1846], ["P", 0.125, 0.125, 0.1384], ["P", 0.375, 0.375, 0.1384], ["P", 0.125, 0.625, 0.1384], ["P", 0.375, 0.875, 0.1384], ["P", 0.625, 0.125, 0.1384], ["P", 0.875, 0.375, 0.1384], ["P", 0.625, 0.625, 0.1384], ["P", 0.875, 0.875, 0.1384], ["In", 0.0029, 0.0017, 0.0932], ["In", 0.2518, 0.2445, 0.089], ["In", 0.0064, 0.4962, 0.0905], ["In", 0.2569, 0.7423, 0.092], ["In", 0.5009, 0.9952, 0.0915], ["In", 0.7539, 0.2494, 0.0939], ["In", 0.5041, 0.4951, 0.0923], ["In", 0.7524, 0.7452, 0.092], ["P", 0.1232, 0.3685, 0.0426], ["P", 0.3811, 0.1129, 0.0413], ["P", 0.1326, 0.8739, 0.0498], ["P", 0.3852, 0.6198, 0.0435], ["P", 0.6312, 0.3699, 0.0478], ["P", 0.8872, 0.1366, 0.0487], ["P", 0.628, 0.8686, 0.0444], ["P", 0.8728, 0.6167, 0.0425], ["In", 0.9787, 0.2602, 0.9894], ["In", 0.2595, 0.9779, 0.9963], ["In", 0.9778, 0.7779, 0.0094], ["In", 0.2751, 0.4737, 0.0009], ["In", 0.53, 0.2299, 0.9998], ["In", 0.754, 0.0128, 0.0083], ["In", 0.5332, 0.7183, 0.9981], ["In", 0.75, 0.4826, 0.9955], ["Ta", 0.1778, 0.7244, 0.9368], ["O", 0.0758, 0.997, 0.7921], ["O", 0.7452, 0.3583, 0.8706], ["O", 0.4159, 0.8859, 0.49], ["O", 0.0452, 0.2962, 0.5629], ["Ta", 0.0933, 0.6483, 0.5444], ["O", 0.1165, 0.6369, 0.8905], ["O", 0.5762, 0.3107, 0.9385], ["Sm", 0.7396, 0.8418, 0.6966], ["O", 0.8893, 0.9144, 0.9828], ["Sm", 0.1669, 0.617, 0.6836], ["O", 0.0913, 0.2994, 0.7727], ["Sm", 0.206, 0.6763, 0.8303], ["O", 0.2808, 0.8501, 0.7969], ["O", 0.2866, 0.5141, 0.6461], ["O", 0.8765, 0.6284, 0.8213], ["O", 0.6689, 0.0291, 0.7377], ["O", 0.1188, 0.043, 0.9648], ["O", 0.896, 0.4259, 0.5969], ["O", 0.2214, 0.7124, 0.5204], ["Sm", 0.5276, 0.8204, 0.5401], ["Ta", 0.4348, 0.3791, 0.9218], ["Sm", 0.8421, 0.5876, 0.6335], ["Sm", 0.9257, 0.7519, 0.8709], ["O", 0.7263, 0.2817, 0.7334], ["O", 0.6709, 0.3408, 0.6235], ["O", 0.8953, 0.1266, 0.9451], ["O", 0.6233, 0.6928, 0.4965], ["O", 0.8603, 0.76, 0.6547], ["O", 0.8889, 0.9219, 0.8941], ["O", 0.1312, 0.4949, 0.8118], ["O", 0.374, 0.2643, 0.8889], ["O", 0.6134, 0.6867, 0.683], ["O", 0.293, 0.8135, 0.9656], ["O", 0.3579, 0.9918, 0.6586], ["Ta", 0.8232, 0.0037, 0.5432], ["O", 0.2796, 0.7818, 0.8876], ["O", 0.731, 0.5664, 0.7575], ["Sm", 0.8998, 0.4063, 0.7322], ["O", 0.6708, 0.9398, 0.5366], ["Ta", 0.6101, 0.441, 0.5812], ["O", 0.7336, 0.1476, 0.6666], ["O", 0.8275, 0.7506, 0.7471], ["O", 0.9354, 0.2215, 0.7112], ["O", 0.2622, 0.0264, 0.5695], ["O", 0.3906, 0.8565, 0.7162], ["Sm", 0.1211, 0.4465, 0.914], ["O", 0.6399, 0.6011, 0.9678], ["O", 0.1159, 0.9707, 0.6533], ["O", 0.0289, 0.5509, 0.6409], ["O", 0.726, 0.1022, 0.858], ["Ta", 0.0339, 0.3383, 0.8277], ["O", 0.8856, 0.9708, 0.7069], ["O", 0.1566, 0.5176, 0.571], ["O", 0.4959, 0.1546, 0.5826], ["O", 0.107, 0.2864, 0.9459], ["O", 0.2643, 0.589, 0.7453], ["Ta", 0.2217, 0.8994, 0.6872], ["O", 0.9414, 0.2212, 0.8441], ["O", 0.4619, 0.4148, 0.6044], ["O", 0.4885, 0.4782, 0.531], ["O", 0.2107, 0.0334, 0.7284], ["Sm", 0.1262, 0.1327, 0.5486], ["O", 0.812, 0.5927, 0.9007], ["O", 0.6913, 0.5697, 0.5917], ["O", 0.8728, 0.3988, 0.8002], ["O", 0.7701, 0.4777, 0.6848], ["O", 0.4808, 0.9366, 0.5939], ["Ta", 0.0523, 0.412, 0.6077], ["Sm", 0.4556, 0.8101, 0.6458], ["Sm", 0.3519, 0.5543, 0.5836], ["O", 0.7636, 0.1375, 0.5716], ["O", 0.062, 0.0471, 0.8875], ["Sm", 0.7391, 0.2234, 0.9222], ["O", 0.0525, 0.7738, 0.8218], ["O", 0.2568, 0.0911, 0.8383], ["O", 0.8667, 0.8981, 0.493], ["Sm", 0.427, 0.7359, 0.7681], ["Ta", 0.9798, 0.9945, 0.9369], ["O", 0.0476, 0.813, 0.9416], ["Ta", 0.3677, 0.0748, 0.6064], ["Ta", 0.3981, 0.8758, 0.909], ["O", 0.1107, 0.1128, 0.4828], ["O", 0.5023, 0.4939, 0.8883], ["O", 0.9846, 0.0071, 0.5621], ["O", 0.8574, 0.3596, 0.4857], ["Ta", 0.82, 0.4932, 0.8546], ["O", 0.8017, 0.9384, 0.6011], ["O", 0.67, 0.5626, 0.8331], ["O", 0.4869, 0.9208, 0.8647], ["O", 0.3884, 0.6381, 0.8226], ["Sm", 0.2026, 0.1529, 0.9063], ["Sm", 0.9673, 0.8879, 0.6212], ["O", 0.0853, 0.3134, 0.6495], ["O", 0.2545, 0.3324, 0.7169], ["Ta", 0.629, 0.5524, 0.7129], ["Sm", 0.7346, 0.2497, 0.8125], ["Sm", 0.3728, 0.3538, 0.6642], ["O", 0.8589, 0.1276, 0.5027], ["O", 0.5554, 0.2994, 0.8125], ["Sm", 0.4842, 0.2585, 0.5265], ["O", 0.4538, 0.7015, 0.5879], ["O", 0.0165, 0.7424, 0.5801], ["Sm", 0.4897, 0.0281, 0.7155], ["Sm", 0.3911, 0.2226, 0.8186], ["O", 0.1487, 0.6042, 0.9726], ["O", 0.6662, 0.3467, 0.5393], ["O", 0.3414, 0.0125, 0.9311], ["O", 0.5097, 0.5714, 0.7519], ["Ta", 0.2058, 0.4455, 0.7612], ["O", 0.5842, 0.1589, 0.4821], ["O", 0.305, 0.2419, 0.5161], ["O", 0.8373, 0.353, 0.9649], ["O", 0.392, 0.075, 0.7738], ["O", 0.9726, 0.4469, 0.8711], ["Sm", 0.4938, 0.4857, 0.8156], ["O", 0.1224, 0.7972, 0.7165], ["O", 0.5481, 0.4203, 0.6908], ["O", 0.5943, 0.9275, 0.6663], ["O", 0.0696, 0.4869, 0.7252], ["O", 0.51, 0.7808, 0.935], ["O", 0.7057, 0.7675, 0.8577], ["O", 0.2641, 0.7712, 0.6528], ["Sm", 0.1208, 0.2054, 0.7059], ["Sm", 0.9858, 0.8425, 0.7642], ["O", 0.9966, 0.5897, 0.506], ["Ta", 0.8135, 0.1062, 0.723], ["O", 0.299, 0.4769, 0.9314], ["Sm", 0.6433, 0.0389, 0.6105], ["Sm", 0.6594, 0.936, 0.8345], ["Sm", 0.9305, 0.0382, 0.8378], ["O", 0.6094, 0.794, 0.7816], ["O", 0.8415, 0.1148, 0.7803], ["Ta", 0.2404, 0.0006, 0.79], ["Ta", 0.7448, 0.705, 0.7967], ["Sm", 0.8518, 0.2884, 0.5491], ["O", 0.8372, 0.8716, 0.8118], ["O", 0.5154, 0.2023, 0.6814], ["O", 0.1544, 0.3101, 0.8644], ["O", 0.3978, 0.3484, 0.9814], ["O", 0.3003, 0.2051, 0.6302], ["O", 0.6541, 0.119, 0.9728], ["Sm", 0.6232, 0.6417, 0.8999], ["O", 0.3351, 0.3863, 0.7946], ["Ta", 0.6513, 0.2855, 0.6796]]}, "structure_after_r2scan": {"lattice_angstrom": [[11.81, 0.0, 0.0], [0.0, 11.81, 0.0], [0.0, 0.0, 31.993]], "sites_fractional": [["In", 0.9835, 0.0152, 0.459], ["In", 0.2208, 0.229, 0.459], ["In", 0.948, 0.4799, 0.4558], ["In", 0.2735, 0.7884, 0.4633], ["In", 0.5064, 0.0039, 0.451], ["In", 0.7511, 0.2229, 0.4572], ["In", 0.5422, 0.5389, 0.4661], ["In", 0.7606, 0.7846, 0.4699], ["P", 0.1186, 0.3839, 0.4186], ["P", 0.3662, 0.1285, 0.4126], ["P", 0.1222, 0.8792, 0.4181], ["P", 0.3779, 0.6291, 0.4218], ["P", 0.6252, 0.3792, 0.4195], ["P", 0.875, 0.1249, 0.4047], ["P", 0.6345, 0.8745, 0.4122], ["P", 0.8581, 0.6381, 0.4152], ["In", 0.0066, 0.2573, 0.3677], ["In", 0.245, 0.9963, 0.3686], ["In", 0.0009, 0.7484, 0.3709], ["In", 0.2532, 0.5041, 0.3718], ["In", 0.5009, 0.2557, 0.3704], ["In", 0.7483, 0.9976, 0.365], ["In", 0.4996, 0.7481, 0.3704], ["In", 0.7461, 0.5006, 0.3694], ["P", 0.125, 0.125, 0.323], ["P", 0.375, 0.375, 0.323], ["P", 0.125, 0.625, 0.323], ["P", 0.375, 0.875, 0.323], ["P", 0.625, 0.125, 0.323], ["P", 0.875, 0.375, 0.323], ["P", 0.625, 0.625, 0.323], ["P", 0.875, 0.875, 0.323], ["In", 0.0, 0.0, 0.2769], ["In", 0.25, 0.25, 0.2769], ["In", 0.0, 0.5, 0.2769], ["In", 0.25, 0.75, 0.2769], ["In", 0.5, 0.0, 0.2769], ["In", 0.75, 0.25, 0.2769], ["In", 0.5, 0.5, 0.2769], ["In", 0.75, 0.75, 0.2769], ["P", 0.125, 0.375, 0.2307], ["P", 0.375, 0.125, 0.2307], ["P", 0.125, 0.875, 0.2307], ["P", 0.375, 0.625, 0.2307], ["P", 0.625, 0.375, 0.2307], ["P", 0.875, 0.125, 0.2307], ["P", 0.625, 0.875, 0.2307], ["P", 0.875, 0.625, 0.2307], ["In", 0.0, 0.25, 0.1846], ["In", 0.25, 0.0, 0.1846], ["In", 0.0, 0.75, 0.1846], ["In", 0.25, 0.5, 0.1846], ["In", 0.5, 0.25, 0.1846], ["In", 0.75, 0.0, 0.1846], ["In", 0.5, 0.75, 0.1846], ["In", 0.75, 0.5, 0.1846], ["P", 0.125, 0.125, 0.1384], ["P", 0.375, 0.375, 0.1384], ["P", 0.125, 0.625, 0.1384], ["P", 0.375, 0.875, 0.1384], ["P", 0.625, 0.125, 0.1384], ["P", 0.875, 0.375, 0.1384], ["P", 0.625, 0.625, 0.1384], ["P", 0.875, 0.875, 0.1384], ["In", 0.003, 0.0008, 0.094], ["In", 0.2513, 0.2452, 0.0895], ["In", 0.006, 0.4962, 0.0911], ["In", 0.257, 0.7419, 0.0928], ["In", 0.4995, 0.9963, 0.0919], ["In", 0.7527, 0.2505, 0.0946], ["In", 0.5037, 0.4955, 0.0926], ["In", 0.7525, 0.7448, 0.0923], ["P", 0.1205, 0.3671, 0.0434], ["P", 0.3777, 0.1128, 0.042], ["P", 0.1301, 0.8715, 0.0512], ["P", 0.3838, 0.6199, 0.0442], ["P", 0.6305, 0.3704, 0.0482], ["P", 0.8835, 0.1336, 0.0503], ["P", 0.6257, 0.8677, 0.0457], ["P", 0.8709, 0.6142, 0.043], ["In", 0.9726, 0.2547, 0.9923], ["In", 0.2561, 0.9748, 0.9982], ["In", 0.9749, 0.7766, 0.0114], ["In", 0.2719, 0.4746, 0.0027], ["In", 0.5278, 0.23, 0.0015], ["In", 0.7492, 0.0123, 0.0093], ["In", 0.533, 0.7176, 0.9998], ["In", 0.7479, 0.4812, 0.9952], ["Ta", 0.1736, 0.7226, 0.9387], ["O", 0.0778, 0.0053, 0.7846], ["O", 0.7405, 0.3621, 0.8688], ["O", 0.4153, 0.877, 0.4859], ["O", 0.049, 0.3044, 0.565], ["Ta", 0.0579, 0.6639, 0.5416], ["O", 0.1054, 0.6384, 0.8922], ["O", 0.5739, 0.3148, 0.9413], ["Sm", 0.7141, 0.8435, 0.7033], ["O", 0.8834, 0.9108, 0.9853], ["Sm", 0.1548, 0.6119, 0.6807], ["O", 0.1024, 0.286, 0.7742], ["Sm", 0.2016, 0.6692, 0.8305], ["O", 0.2718, 0.8393, 0.7947], ["O", 0.2248, 0.4747, 0.6306], ["O", 0.8758, 0.6298, 0.8194], ["O", 0.6553, 0.0318, 0.7371], ["O", 0.1123, 0.0368, 0.9675], ["O", 0.8966, 0.4294, 0.5961], ["O", 0.1944, 0.7164, 0.5177], ["Sm", 0.5291, 0.8013, 0.5343], ["Ta", 0.4306, 0.378, 0.9243], ["Sm", 0.834, 0.6022, 0.6238], ["Sm", 0.9265, 0.7472, 0.8741], ["O", 0.7098, 0.28, 0.7308], ["O", 0.6512, 0.3374, 0.6159], ["O", 0.8903, 0.1226, 0.9481], ["O", 0.6275, 0.6747, 0.4915], ["O", 0.8365, 0.763, 0.658], ["O", 0.8795, 0.9198, 0.8967], ["O", 0.1307, 0.4875, 0.8086], ["O", 0.3722, 0.2599, 0.8925], ["O", 0.5868, 0.6812, 0.6816], ["O", 0.2871, 0.8106, 0.9678], ["O", 0.3468, 0.9841, 0.6498], ["Ta", 0.8241, 0.995, 0.541], ["O", 0.2769, 0.7756, 0.89], ["O", 0.7294, 0.5617, 0.75], ["Sm", 0.886, 0.4195, 0.7267], ["O", 0.6922, 0.9021, 0.5208], ["Ta", 0.5909, 0.446, 0.575], ["O", 0.7317, 0.1594, 0.6637], ["O", 0.8315, 0.7433, 0.7468], ["O", 0.9215, 0.225, 0.7132], ["O", 0.2659, 0.998, 0.5576], ["O", 0.3744, 0.8506, 0.7105], ["Sm", 0.1068, 0.444, 0.9189], ["O", 0.6385, 0.6018, 0.9689], ["O", 0.1063, 0.9887, 0.6585], ["O", 0.0028, 0.5391, 0.6495], ["O", 0.726, 0.0998, 0.8565], ["Ta", 0.0369, 0.3379, 0.8262], ["O", 0.8691, 0.9781, 0.6997], ["O", 0.1185, 0.5357, 0.5663], ["O", 0.487, 0.1475, 0.5743], ["O", 0.1001, 0.2767, 0.9489], ["O", 0.2688, 0.5758, 0.7391], ["Ta", 0.2182, 0.8967, 0.6835], ["O", 0.9382, 0.2225, 0.8417], ["O", 0.4445, 0.4289, 0.6013], ["O", 0.4764, 0.4747, 0.5248], ["O", 0.2349, 0.0276, 0.7266], ["Sm", 0.1308, 0.1353, 0.5537], ["O", 0.8082, 0.5911, 0.8988], ["O", 0.6708, 0.5748, 0.5856], ["O", 0.8747, 0.4013, 0.7979], ["O", 0.7394, 0.4591, 0.6776], ["O", 0.4875, 0.9283, 0.5882], ["Ta", 0.0554, 0.4123, 0.6115], ["Sm", 0.4487, 0.7989, 0.6409], ["Sm", 0.3226, 0.5462, 0.5681], ["O", 0.7498, 0.1299, 0.5644], ["O", 0.0562, 0.0388, 0.8898], ["Sm", 0.736, 0.2204, 0.9207], ["O", 0.0503, 0.7848, 0.8238], ["O", 0.2488, 0.0743, 0.8399], ["O", 0.8966, 0.8881, 0.4943], ["Sm", 0.4213, 0.7262, 0.7628], ["Ta", 0.9732, 0.9901, 0.939], ["O", 0.0426, 0.8106, 0.9441], ["Ta", 0.3654, 0.0527, 0.5951], ["Ta", 0.3941, 0.8731, 0.9109], ["O", 0.1094, 0.1144, 0.4852], ["O", 0.4968, 0.4911, 0.8897], ["O", 0.9753, 0.0076, 0.5663], ["O", 0.859, 0.3528, 0.4839], ["Ta", 0.8201, 0.4921, 0.8515], ["O", 0.7802, 0.9351, 0.5972], ["O", 0.6725, 0.5601, 0.8285], ["O", 0.479, 0.9172, 0.8658], ["O", 0.3892, 0.638, 0.8225], ["Sm", 0.1993, 0.1472, 0.9098], ["Sm", 0.9451, 0.8974, 0.6286], ["O", 0.0746, 0.2993, 0.6505], ["O", 0.2511, 0.3201, 0.7134], ["Ta", 0.6145, 0.5447, 0.7092], ["Sm", 0.7344, 0.2493, 0.8091], ["Sm", 0.3483, 0.3297, 0.652], ["O", 0.8608, 0.1163, 0.5003], ["O", 0.5494, 0.2875, 0.8145], ["Sm", 0.4842, 0.2529, 0.5167], ["O", 0.4312, 0.6893, 0.581], ["O", 0.976, 0.7324, 0.585], ["Sm", 0.4673, 0.0338, 0.7115], ["Sm", 0.3801, 0.2165, 0.8211], ["O", 0.1444, 0.6017, 0.9742], ["O", 0.6573, 0.352, 0.5345], ["O", 0.3406, 0.009, 0.9347], ["O", 0.5063, 0.5567, 0.7517], ["Ta", 0.2068, 0.4332, 0.7572], ["O", 0.5928, 0.1437, 0.4766], ["O", 0.2956, 0.2511, 0.5164], ["O", 0.8415, 0.3564, 0.9646], ["O", 0.3977, 0.0581, 0.7791], ["O", 0.9711, 0.4472, 0.8691], ["Sm", 0.4928, 0.4766, 0.816], ["O", 0.1172, 0.7947, 0.7124], ["O", 0.5254, 0.4142, 0.6879], ["O", 0.5772, 0.9291, 0.666], ["O", 0.0688, 0.4786, 0.7262], ["O", 0.5062, 0.7815, 0.9374], ["O", 0.6871, 0.7673, 0.8515], ["O", 0.249, 0.7697, 0.6468], ["Sm", 0.1061, 0.185, 0.7071], ["Sm", 0.9858, 0.8409, 0.7625], ["O", 0.9597, 0.6, 0.5051], ["Ta", 0.7993, 0.1119, 0.7205], ["O", 0.2937, 0.4745, 0.9331], ["Sm", 0.6353, 0.0559, 0.6126], ["Sm", 0.6452, 0.9433, 0.8262], ["Sm", 0.9273, 0.0335, 0.8371], ["O", 0.6111, 0.789, 0.7709], ["O", 0.8343, 0.1038, 0.7775], ["Ta", 0.2419, 0.9921, 0.7895], ["Ta", 0.7426, 0.7031, 0.7952], ["Sm", 0.8473, 0.2911, 0.5495], ["O", 0.8264, 0.868, 0.81], ["O", 0.5088, 0.1982, 0.6708], ["O", 0.1508, 0.3077, 0.8656], ["O", 0.3951, 0.35, 0.9839], ["O", 0.2782, 0.1829, 0.6119], ["O", 0.649, 0.1182, 0.974], ["Sm", 0.6168, 0.6424, 0.8989], ["O", 0.3317, 0.3818, 0.7931], ["Ta", 0.6412, 0.2974, 0.6744]]}, "definitions": "The barrier for holes is the channel's valence edge less the insulator's, and that for electrons is the insulator's conduction edge less the channel's. By our own rule, the glass's valence edge passes over one filled level for every 20 anions, which in oxides usually puts it 0.2 to 0.7 eV under the highest, and with nitrogen can put it further. Its conduction edge passes over up to as many empty levels that are spread over fewer than ten atoms.", "run_times": ["r²SCAN and HSE06 on the channel's crystal in our DFT code (8 atoms): 28 s on 16 vCPUs (AMD EPYC).", "melt, quench and vibrations of the glass with PET-MAD, 6 runs (93 atoms): 1,386 to 1,501 s each on 4 vCPUs (AMD EPYC).", "r²SCAN relaxation of the glass in our DFT code, 6 runs (93 atoms): 155 to 933 s each on 16 vCPUs (AMD EPYC, Intel Xeon).", "levels of the glass in our DFT code, once with HSE06 and twice with dielectric-dependent PBE0, 6 runs (93 atoms): 198 to 243 s each on 16 vCPUs (AMD EPYC).", "melt and quench of the insulator on the channel with PET-MAD, 10 runs (233 atoms): 555 to 1,414 s each on 16 vCPUs (AMD EPYC, Intel Xeon).", "r²SCAN relaxation of the stack in our DFT code, 10 runs (233 atoms): 257 to 367 s each on 16 vCPUs (AMD EPYC)."]}